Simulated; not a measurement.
{"formula": "ZnMnF4", "space_group": "C2/c", "property": "band gap", "method": {"name": "HSE06, without phonons or spin–orbit coupling", "program": "dft"}, "notes": ["Excitations within a partly filled d shell can absorb light far below this gap.", "Coordinates of k are in the reciprocal axes of the conventional cell.", "The remaining notes are on the crystal's structure and ground state.", "r²SCAN+U can choose the wrong magnetic order, or give one to a crystal that really has none."], "values": {"band_gap_eV": 4.59, "gap_type": "indirect", "valence_top_at": "zone-boundary point k = (1, 0, 0)", "conduction_bottom_at": "Γ", "least_direct_gap_eV": 4.82, "least_direct_gap_at": "Γ", "sizes_of_the_largest_moments_within_atomic_spheres_μB": {"Mn": 4.27}}, "structure": {"cell": {"a": 11.103, "b": 5.286, "c": 5.118, "beta": 112.08}, "sites": [["Zn", "4e", 0, 0.2046, 0.25], ["Mn", "4c", 0.25, 0.25, 0], ["F", "8f", 0.1116, 0.0738, 0.6484], ["F", "8f", 0.1366, 0.4216, 0.2167]], "relaxed_in": "r²SCAN+U (U = 1.7 eV on Mn)", "starting_structure": "a calculated one from the Alexandria database"}, "ground_state": {"method": "r²SCAN+U", "program": "dft", "energy_above_hull_meV_per_atom": 50, "band_gap_eV": 3.36, "magnetic_order": "antiferromagnetic"}, "notes_on_the_results": {"notes": ["The remaining notes are on the crystal's structure and ground state.", "Another structure of this formula, one from Alexandria in space group P2_1/c, lies 47 meV per atom below the crystal."], "on_the_method": {"known_error": "We have no test on such salts of divalent manganese, and in our tests on ten ionic halides without moments, to which it gave 4 to 6 eV, HSE06 was 1.1 to 2.6 eV narrower than the measured band gap."}}, "run_times": {"this_property": ["HSE06 single point with band energies (12 atoms, 48 k-points, bands at 3 k-points, spin-polarised): 25 s on 16 vCPUs (AMD EPYC)."]}}